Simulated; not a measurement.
{"formula": "La5AuAl19", "space_group": "I4mm", "property": "Mössbauer parameters", "of": {"nucleus": "197Au"}, "method": {"name": "r²SCAN", "program": "dft", "known_error": "Those of linear gold(I) were 11 to 38% too small, and those of square-planar gold(III) up to 1.9 mm/s off, most of all where the measured one is near zero."}, "notes": ["Spin–orbit coupling is left out, which can move the gradients at and beside Au. In our tests it moved some heavy elements' by next to nothing, and Bi's in Bi₂Se₃ by over half.", "The line was fitted to shifts from −1.47 to +2.45 mm/s, so one outside that range may be further off."], "values": {"sites": {"Au": {"isomer_shift_mm_per_s": null, "quadrupole_splitting_mm_per_s": 0.15}}}, "structure": {"cell": {"a": 4.364, "c": 55.507}, "sites": [["La", "2a", 0, 0, 0], ["La", "2a", 0, 0, 0.1982], ["La", "2a", 0, 0, 0.3997], ["La", "2a", 0, 0, 0.5976], ["La", "2a", 0, 0, 0.7989], ["Au", "2a", 0, 0, 0.4743], ["Al", "2a", 0, 0, 0.0745], ["Al", "2a", 0, 0, 0.1207], ["Al", "2a", 0, 0, 0.2757], ["Al", "2a", 0, 0, 0.3219], ["Al", "2a", 0, 0, 0.5194], ["Al", "2a", 0, 0, 0.675], ["Al", "2a", 0, 0, 0.7214], ["Al", "2a", 0, 0, 0.8759], ["Al", "2a", 0, 0, 0.9219], ["Al", "4b", 0, 0.5, 0.0476], ["Al", "4b", 0, 0.5, 0.1479], ["Al", "4b", 0, 0.5, 0.2486], ["Al", "4b", 0, 0.5, 0.3489], ["Al", "4b", 0, 0.5, 0.4499]], "relaxed_in": "r²SCAN", "starting_structure": "a guess, made by putting other elements into another crystal's structure, and relaxing or resizing it with learned potentials"}, "ground_state": {"method": "r²SCAN", "program": "dft", "energy_above_hull_meV_per_atom": 5, "magnetic_order": "none"}, "notes_on_the_results": {"notes": ["The parameters are for atoms at rest. Velocities are for the γ ray of 77.3 keV. The splitting has the sign of eQVzz, for the ground level's tabulated quadrupole moment Q of +547 mb (Stone, IAEA, INDC(NDS)-0833, 2021).", "At Au the isomer shift comes out as +4.94 mm/s.", "At Au, a coarser mesh of k-points changes the quadrupole splitting by 0.04 mm/s.", "So its gradient, in 10²¹ V/m², isn't given as a value: Vzz = +1.43 along c (towards a neighbouring Al) and η = 0.", "By Löwdin's projections in the DFT code, Au's d orbitals hold 9.53 electrons, and dxy + dx²−y² − (dxz + dyz)/2 − dz² is −0.01, with z along the axis of Vzz. These counts move charge from anions to cations, so they compare only between sites with like neighbours, and to about 0.03 electron. A positive imbalance makes Vzz more positive, but uneven p orbitals, which aren't counted, often outweigh it.", "The isomer shift is against a source in Pt, from the density at the nucleus by a straight line that is fitted to the measured shifts of 12 sites. It misses those by nearly a fifth of their range, so the shift isn't given as a value."]}, "run_times": {"this_property": ["r²SCAN single point with electric field gradients (25 atoms, 225 k-points): 4.5 min on 4 vCPUs (Intel Xeon).", "r²SCAN single point with electric field gradients on a coarser k-mesh as a check (25 atoms, 121 k-points): 83 s on 4 vCPUs (Intel Xeon).", "r²SCAN single point (25 atoms, 169 k-points): 26 s on 16 vCPUs (AMD EPYC).", "Together these used 30 vCPU-minutes."]}}